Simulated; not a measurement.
{"series": "Ar through sheets with O in place of one chalcogen of the upper face", "what_changes": "the sheet", "about": "These values are gathered from the members' own records, and the series may have further members that aren't given here. A pair of members is compared in the methods that have both. The methods disagree on it if two put it in opposite orders, each by more than any stated margin, and it's otherwise too close to tell if one is within that margin. Signs are counted likewise. A percentage is null where the mean size is within the margin. Agreement between methods doesn't show that they're right.", "quantities": [{"quantity": "the lowest unbonded minimum that was found at the opening before any hump of the way through, from above, over the free gas and the empty sheet (negative where it binds), in eV", "methods_and_checks": ["Plane-wave PAW DFT in VASP 6.6.1, on a neutral, free-standing sheet. r²SCAN+rVV10 (in TaS₂ and NbS₂, rev-vdW-DF2) relaxed the minima and paths, which the learned potential PET-MAD-S 1.6 proposed, and the other functionals are single points at its structures. Energies are static, with no zero-point terms. This kind missed four of its five marks against measurements, in r²SCAN+rVV10, one of them only for want of two rates. The barriers out of bilayer silica's cage for Ar, Kr and Xe are 1% under, 11% over and 22% over those that we infer from release temperatures on Ru (Zhong et al., Adv. Funct. Mater. 29, 1806583), so their rise from Ar to Xe is 57% too steep. Ten wells on graphene are 19% deeper in all than values scaled from graphite's, and neon's twice as deep. Three wells' heights are within 4%. Of twelve measured limits on rates through perfect sheets, ten are met, and for two we have no rate. We found no measured barrier for a known vacancy, boundary or hole, so those are unchecked. The search can miss a lower path or minimum. Eight random cases were searched again, harder and from another seed: seven gave the same within 2 meV, and one a top 16% higher. In cells 1.8 times as large, three cases on graphene and h-BN had tops and wells within 7%. The other functionals are at the main one's lattice constant, so part of their spread is strain. In graphene and h-BN, RPBE gains about 0.8 eV for each Å by which the sheet's bonds lengthen in all, which can be most of a low barrier, and rev-vdW-DF2 a third of that. On the chalcogenides that turns the relaxations' noise into up to 0.01 eV, or all of helium's well. "], "members": [{"member": "monolayer 1H-MoSe₂", "r²SCAN+rVV10": -0.16, "HSE06+D3(BJ)": -0.197, "rev-vdW-DF2": -0.155, "RPBE+D3(0)": -0.15}, {"member": "monolayer 1H-MoS₂", "r²SCAN+rVV10": -0.144, "HSE06+D3(BJ)": -0.176, "rev-vdW-DF2": -0.141, "RPBE+D3(0)": -0.133}], "agreement": {"margin": 0.02, "all methods": {"on_each_member's_sign": {"agree": 2, "disagree": 0}, "on_each_pair's_order": {"agree": 0, "disagree": 0, "too_close_to_tell": 1}}, "HSE06+D3(BJ) against r²SCAN+rVV10": {"on_each_member's_sign": {"agree": 2, "disagree": 0}, "on_each_pair's_order": {"agree": 0, "disagree": 0, "too_close_to_tell": 1}, "mean_difference": -0.0345, "mean_absolute_difference_as_percent_of_the_mean_size": 22.7, "mean_absolute_difference_in_changes_between_members_as_percent_of_their_mean_size": null}, "rev-vdW-DF2 against r²SCAN+rVV10": {"on_each_member's_sign": {"agree": 2, "disagree": 0}, "on_each_pair's_order": {"agree": 0, "disagree": 0, "too_close_to_tell": 1}, "mean_difference": 0.004, "mean_absolute_difference_as_percent_of_the_mean_size": 2.6, "mean_absolute_difference_in_changes_between_members_as_percent_of_their_mean_size": null}, "RPBE+D3(0) against r²SCAN+rVV10": {"on_each_member's_sign": {"agree": 2, "disagree": 0}, "on_each_pair's_order": {"agree": 0, "disagree": 0, "too_close_to_tell": 1}, "mean_difference": 0.0105, "mean_absolute_difference_as_percent_of_the_mean_size": 6.9, "mean_absolute_difference_in_changes_between_members_as_percent_of_their_mean_size": null}}}]}